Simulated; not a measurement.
{"formula": "Rb5LiO2Te", "space_group": "P4/mmm", "property": "point defect", "of": {"defect": "O vacancy"}, "method": {"name": "HSE06 supercell at one k-point, with the atoms held where r²SCAN+rVV10 left them after a search in PBEsol, and corrected for its size", "program": "VASP 6.6.1, with our DFT code for the band gap and the permittivities, and pydefect 0.10.1 for the correction", "known_error": "Seven anion vacancies' levels were 0.5 eV from measured ones on average."}, "notes": ["Charges from +2 to 0 were calculated, in a supercell of 54 atoms whose images lie 12.3 Å apart. There, at one mean-value k-point, away from Γ, VASP relaxed five defect structures with PBEsol, and then, with r²SCAN+rVV10, the best at each charge that the defect held. A relaxation stops, often at its first step in the second functional, once it is predicted to gain under 4 meV more in the first or 8 meV in the second, and that gain is counted. One that runs out of steps may have up to 50 meV left. The size correction (after Kumagai and Oba) uses a static permittivity of 7.4 to 7.7 by axis.", "VASP then ran HSE06 on three of the defect's structures and on the perfect cell, with the atoms held. Those are the states that were stable in r²SCAN or might become so, and the hybrid hasn't tested any other charge. The valence-band top is the perfect cell's highest level, moved by r²SCAN's step from its k-point to the true top, and the gap of 2.0 eV is HSE06's by our DFT code. These values leave out spin–orbit coupling, which hardly changes the ground state's gap.", "The remaining notes are on the crystal's structure and ground state.", "Without spin–orbit coupling, a narrow gap in r²SCAN+rVV10 of a compound of Sb, Te, Hg or Tl can be too wide as well as too narrow."], "caution": "Some of these results are doubtful; see the notes after them.", "structure": {"cell": {"a": 5.541, "c": 9.422}, "sites": [["Rb", "1a", 0, 0, 0], ["Rb", "4i", 0, 0.5, 0.2624], ["Li", "1b", 0, 0, 0.5], ["O", "2g", 0, 0, 0.3127], ["Te", "1c", 0.5, 0.5, 0]], "relaxed_in": "r²SCAN+rVV10", "starting_structure": "a calculated one from the Alexandria database"}, "values": {"host_band_gap_eV": 1.95, "stable_charges": [2, 1, 0], "further_charges_may_be_stable": true, "transition_levels": [{"charges": "+2/+1", "above_valence_band_eV": 0.06, "below_conduction_band_eV": 1.9}, {"charges": "+1/0", "above_valence_band_eV": 1.35, "below_conduction_band_eV": 0.61}]}, "ground_state": {"method": "r²SCAN+rVV10", "program": "our DFT code", "energy_above_hull_meV_per_atom": 41, "magnetic_order": "none"}, "notes_on_the_results": {"notes": ["As the Fermi level rises through the gap, the defect's charge goes from +2 to +1, then 0. (+2/+1) lies 0.06 eV above the valence-band top and 1.90 eV below the conduction-band bottom. (+1/0) lies 1.35 eV above the valence-band top and 0.61 eV below the conduction-band bottom. No negative state was found to be stable in the gap.", "Counting from the valence-band top, the study from r²SCAN+rVV10's energies, in the same gap, has (+2/+1) at 0.09 eV; (+1/0) at 1.35 eV.", "At a charge of +2, its nearest Li (at first 1.77 Å away) moves about 0.2 Å inwards. At a charge of +1, with one unpaired electron and 72% of the atoms' spin on one Li and four Rb, its nearest Li (at first 1.77 Å away) moves about 0.15 Å outwards. At a charge of 0, its nearest Li (at first 1.77 Å away) moves about 0.25 Å outwards.", "No run was made at a negative charge, since the search stops where PBEsol shows no level of the defect's own for more electrons, so such a state isn't ruled out. That near the valence-band top, and at so high a charge, (+2/+1) may not lie in the gap at all, given the error of the correction for the cell's size.", "In the study in r²SCAN, the last hole at a charge of +2 is bound hardly more deeply, if at all, than one that traps itself in the perfect crystal, which gains perhaps 0.21 eV with its self-interaction avoided. So it may belong or pass to the host, and that charge may not be stable."]}, "run_times": {"this_property": ["Our DFT code, r²SCAN single point, 2 runs (9 atoms): 4 s (36 k-points) and 12 s (128 k-points) on 4 vCPUs.", "Our DFT code, r²SCAN single point with band energies, 3 runs (9 atoms): from 4 s (36 k-points, bands at 13 k-points) to 14 s (64 k-points, bands at 4 k-points) on 4 vCPUs, summing to 32 s.", "Our DFT code, HSE06 single point with band energies (9 atoms, 75 k-points, bands at 1 k-point): 70 s on 16 vCPUs (Intel Xeon).", "Our DFT code, r²SCAN DFPT Γ-point phonons, permittivity and Born charges with their ground state (9 atoms, 72 k-points, further k-points of its own for the field's response): 58 s on 16 vCPUs (AMD EPYC).", "pydefect, finite-size charge corrections, 8 runs: 2 to 3 s each on 4 vCPUs, summing to 21 s.", "Its runs, timed or not, include those on the perfect crystal, and the semilocal search for the defect's structures."]}}